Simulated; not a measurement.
{"formula": "KPt5Ge2", "space_group": "Immm", "property": "electric field gradients and quadrupole couplings", "method": {"name": "r²SCAN", "program": "dft", "known_error": "These runs use's own PAW data, which differ from the ground state's."}, "notes": ["The gradients are for atoms at rest. Vzz is the tensor's principal value of largest size. A coupling is the size of eQVzz/h, for the isotope's tabulated quadrupole moment Q (Stone, IAEA, INDC(NDS)-0833, 2021). A site's number counts its element's sites in the structure's order.", "Spin–orbit coupling is left out, which can move the gradients at and beside Pt. In our tests it moved some heavy elements' by next to nothing, and Bi's in Bi₂Se₃ by over half."], "caution": "Some of these results are doubtful; see the notes after them.", "values": {"sites": {"K": {"Vzz_1e21_V_per_m2": 1.16, "asymmetry": 0.72, "isotope": "39K", "quadrupole_coupling_size_MHz": 1.69, "highest_NQR_line_MHz": 0.915}, "Pt1": {"Vzz_1e21_V_per_m2": -5.16, "asymmetry": 0.16, "Vzz_axis": "along a"}, "Pt2": {"Vzz_1e21_V_per_m2": -9.83, "asymmetry": 0.9, "Vzz_axis": "at 21° to its shortest bond (to Ge)"}, "Ge": {"Vzz_1e21_V_per_m2": 9.59, "asymmetry": 0.47, "isotope": "73Ge", "quadrupole_coupling_size_MHz": 45.5, "highest_NQR_line_MHz": 7.44}}}, "structure": {"cell": {"a": 3.959, "b": 7.245, "c": 9.888}, "sites": [["K", "2a", 0, 0, 0], ["Pt", "2d", 0.5, 0, 0.5], ["Pt", "8l", 0, 0.1923, 0.3492], ["Ge", "4j", 0.5, 0, 0.2513]], "relaxed_in": "r²SCAN", "starting_structure": "a calculated one from the Open Quantum Materials Database"}, "ground_state": {"method": "r²SCAN", "program": "dft", "energy_above_hull_meV_per_atom": 1, "magnetic_order": "none"}, "notes_on_the_results": {"notes": ["By Löwdin's projections in the DFT code, Pt1's d orbitals hold 9.01 electrons, and dxy + dx²−y² − (dxz + dyz)/2 − dz² is +0.01, with z along the axis of Vzz; Pt2's d orbitals hold 9.07 electrons, and dxy + dx²−y² − (dxz + dyz)/2 − dz² is +0.12, with z along the axis of Vzz. These counts move charge from anions to cations, so they compare only between sites with like neighbours, and to about 0.03 electron. A positive imbalance makes Vzz more positive, but uneven p orbitals, which aren't counted, often outweigh it.", "The gradient at Pt1 and Pt2 is what is left of large parts that cancel.", "At K and Ge, a coarser mesh of k-points may change the gradient by up to a quarter, or by 0.04 × 10²¹ V/m² where it is small.", "We haven't compared a gradient at Pt1 and Pt2 with measurement, so the known error doesn't cover it.", "Where the asymmetry is near 1, Vzz's sign and axis say little."]}, "run_times": {"this_property": ["r²SCAN single point with electric field gradients (8 atoms, 3,600 k-points): 3.0 min on 4 vCPUs (Intel Xeon).", "r²SCAN single point with electric field gradients on a coarser k-mesh as a check (8 atoms, 1,536 k-points): 76 s on 4 vCPUs (Intel Xeon).", "r²SCAN single point (8 atoms, 640 k-points): 54 s on 4 vCPUs (Intel Xeon).", "Together these used 21 vCPU-minutes."]}}